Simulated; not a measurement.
{"material": "amorphous AlGaO₃ on monolayer WS₂", "family": "amorphous insulators on monolayer channels", "design": {"channel": "WS2", "host": "Al", "guest": "Ga", "share": 0.5, "nitrogen": 0}, "what": "one periodic stack of amorphous AlGaO₃ and monolayer WS₂, with two interfaces", "formula": "Al27Ga27W12H8O85S24", "method": "A stack is periodic, with one perfect trigonal prismatic sheet of 12 formula units between the two faces of a film of the insulator. The film was melted and quenched alone by the learned potential PET-MAD, with every mass set to 25 u, and four hydrogens on each face, which extra anions balance (two H₂O in an oxide). Restraints kept it within 21 Å, the anions apart, and each hydrogen on an anion near its face. That potential, with D3's dispersion, laid the sheet on the film and set the stack's height. Then r²SCAN+rVV10 relaxed its atoms for up to about eight steps at Γ, and r²SCAN at one other k-point lined up the sheet and the film's middle by the potentials at their atoms. The insulator's edges are medians over 6 cells of the glass alone, which PET-MAD quenched and r²SCAN relaxed. They are from PBE0 with 1/ε∞ of exact exchange, in one snapshot of PET-MAD's zero-point and 300 K vibrations. The sheet is cut from the 2H crystal, as r²SCAN+rVV10 relaxes that. Its edges are the free sheet's in HSE06, each moved as spin–orbit coupling moves r²SCAN's. The code is our DFT code, but for the crystal, the spin–orbit shifts and the glass's ε∞, which are VASP's.", "check_against_measurements": {"summary": "This method failed its check, against 20 barriers for holes by photoemission on MoS₂ and WS₂ of one or more layers. A change of insulator was 1.31 eV off (root mean square), where 0.5 was allowed and predicting no change gives 1.28. The values were 1.0 eV off, and the worst, one each of TiO₂ and ZnO, 2.5 eV. Three changes of channel on silica were 0.95 eV off, against 0.57. Six conduction edges by internal photoemission were from 0.4 eV too low to 1.4 eV too high. These figures are from before hydrogen was tethered to the anions in the melt. The channel's gap, which the barrier for electrons subtracts, is unchecked, as are the density, the permittivity and the bonds.", "properties": {}}, "caveats": ["The barriers rest on the dipoles of the film's faces, which the potential and the assumed amount of hydrogen set, and the standard errors leave that out. The potential feels no long-range field, and nothing keeps a film unpolarised. So a stack's barriers are for the film's middle, between faces whose own can differ by 2 eV. An insulator that is grown on a sheet may meet it quite differently, and its screening of the sheet's gap isn't included.", "A stack has a gap if r²SCAN gives it over 0.3 eV at its one k-point. The others are averaged in, and the mean is unsound if they are the majority.", "By our own rule, a cell is partly crystallised if its cations' strongest Bragg peak is over half a perfect crystal's. Glassy ones have 0.15 to 0.4 of it, and some lie between.", "The hybrid's gaps of these glasses can miss those of real films by about 2 eV either way. Silica's is 9.9 eV against a measured 8.9 (Afanas'ev and Stesmans, 2000).", "The quick quench leaves defects in some films, such as molecules of water, or silicon with under four anions."], "against_photoemission": "This very pair wasn't compared. In the check's Al₂O₃ on monolayer WS₂, the barrier for holes is 0.32 eV above one group's measured value. This design may miss by another amount.", "this_stack": {"electron_barrier_ev": 0.355, "hole_barrier_ev": 3.381, "r2scan_gap_at_one_k_point_ev": 2.11}, "mean_of_all_stacks": {"electron_barrier_ev": 0.627, "hole_barrier_ev": 3.11, "percent_with_a_gap": 100.0}, "partly_crystallised": false, "strongest_bragg_peak_of_the_cations": 0.166, "closest_pair_across_without_hydrogen": {"atoms": "S–O", "angstrom": 2.76}, "hydrogens_on_no_anion": 0, "oxygens_with_two_or_more_hydrogens": 0, "quench_ps": 15.0, "structure_from_learned_potential": {"lattice_angstrom": [[10.97, 0.0, 0.0], [-5.485, 9.5, 0.0], [0.0, 0.0, 25.128]], "sites_fractional": [["W", 0.1891, 0.6601, 0.0536], ["S", 0.8569, 0.3274, 0.9911], ["S", 0.855, 0.3262, 0.1159], ["W", 0.3556, 0.9941, 0.053], ["S", 0.0237, 0.6588, 0.9907], ["S", 0.023, 0.6626, 0.1152], ["W", 0.1896, 0.1608, 0.0523], ["S", 0.8557, 0.8268, 0.9893], ["S", 0.8583, 0.8285, 0.1126], ["W", 0.3559, 0.4934, 0.0535], ["S", 0.0232, 0.1618, 0.9901], ["S", 0.0221, 0.1581, 0.1149], ["W", 0.5229, 0.8278, 0.0527], ["S", 0.1875, 0.492, 0.9927], ["S", 0.1896, 0.4938, 0.116], ["W", 0.5229, 0.3274, 0.0534], ["S", 0.1904, 0.9944, 0.9898], ["S", 0.1877, 0.9935, 0.1144], ["W", 0.6906, 0.6606, 0.0526], ["S", 0.3576, 0.3291, 0.9908], ["S", 0.3556, 0.3269, 0.1151], ["W", 0.8563, 0.9942, 0.0518], ["S", 0.5229, 0.6602, 0.9914], ["S", 0.5243, 0.6619, 0.1149], ["W", 0.6898, 0.1605, 0.0529], ["S", 0.3551, 0.8267, 0.9915], ["S", 0.3565, 0.8279, 0.1153], ["W", 0.8568, 0.4934, 0.0536], ["S", 0.5227, 0.1609, 0.991], ["S", 0.5225, 0.1605, 0.1152], ["W", 0.0234, 0.8271, 0.0515], ["S", 0.6907, 0.4931, 0.9916], ["S", 0.6896, 0.495, 0.1155], ["W", 0.0215, 0.3256, 0.0539], ["S", 0.6884, 0.9937, 0.9902], ["S", 0.6904, 0.9934, 0.1147], ["Al", 0.1031, 0.6787, 0.2959], ["Ga", 0.7352, 0.1214, 0.7265], ["O", 0.666, 0.1557, 0.7979], ["O", 0.1133, 0.577, 0.7077], ["O", 0.177, 0.1955, 0.5877], ["O", 0.892, 0.998, 0.5945], ["Al", 0.7227, 0.8318, 0.5816], ["O", 0.416, 0.0512, 0.413], ["O", 0.4974, 0.3256, 0.4358], ["O", 0.4425, 0.2292, 0.8705], ["Al", 0.8252, 0.7469, 0.4978], ["O", 0.3819, 0.638, 0.7098], ["O", 0.8794, 0.8538, 0.6898], ["O", 0.7862, 0.7915, 0.3245], ["Ga", 0.7714, 0.4094, 0.6374], ["O", 0.7559, 0.3841, 0.8532], ["Ga", 0.6655, 0.3879, 0.4803], ["Ga", 0.6056, 0.5359, 0.567], ["Al", 0.7867, 0.5605, 0.8498], ["O", 0.8328, 0.5758, 0.6737], ["O", 0.874, 0.3131, 0.7388], ["Ga", 0.6821, 0.5033, 0.734], ["Al", 0.8314, 0.2188, 0.4766], ["Ga", 0.2732, 0.8899, 0.5792], ["Ga", 0.2662, 0.4166, 0.5892], ["O", 0.3364, 0.5992, 0.6145], ["O", 0.9406, 0.4949, 0.5866], ["Ga", 0.1383, 0.0765, 0.5299], ["O", 0.1656, 0.5789, 0.2551], ["Al", 0.5508, 0.1951, 0.583], ["O", 0.4158, 0.4367, 0.5452], ["O", 0.0002, 0.2686, 0.443], ["O", 0.1227, 0.5645, 0.4481], ["O", 0.8199, 0.8396, 0.217], ["O", 0.6033, 0.7739, 0.4034], ["O", 0.1627, 0.3699, 0.7578], ["Al", 0.8002, 0.1079, 0.6056], ["O", 0.9676, 0.7135, 0.2719], ["O", 0.3105, 0.8247, 0.6487], ["Al", 0.2499, 0.7405, 0.471], ["O", 0.2531, 0.334, 0.8575], ["O", 0.8803, 0.1407, 0.6738], ["O", 0.1013, 0.2859, 0.3326], ["Ga", 0.9653, 0.8271, 0.818], ["Al", 0.6006, 0.8691, 0.4638], ["Ga", 0.3896, 0.3802, 0.4766], ["O", 0.9352, 0.6599, 0.4974], ["O", 0.7062, 0.9487, 0.7499], ["O", 0.2559, 0.1913, 0.4748], ["O", 0.5596, 0.0508, 0.6966], ["Ga", 0.7444, 0.9816, 0.824], ["O", 0.8275, 0.253, 0.3623], ["O", 0.6886, 0.0614, 0.4498], ["O", 0.844, 0.7685, 0.4258], ["Ga", 0.9042, 0.742, 0.64], ["Al", 0.7172, 0.8988, 0.354], ["O", 0.6952, 0.8233, 0.5108], ["O", 0.3381, 0.6429, 0.9052], ["Al", 0.1899, 0.0204, 0.7523], ["O", 0.0904, 0.0467, 0.8016], ["Ga", 0.9839, 0.9559, 0.421], ["O", 0.2911, 0.6923, 0.799], ["O", 0.8158, 0.6187, 0.7825], ["O", 0.2621, 0.0046, 0.5261], ["O", 0.8748, 0.213, 0.5452], ["Ga", 0.2877, 0.2106, 0.6456], ["O", 0.1066, 0.832, 0.7692], ["Ga", 0.5012, 0.9348, 0.6387], ["O", 0.3475, 0.257, 0.3285], ["Al", 0.4712, 0.5853, 0.664], ["Ga", 0.857, 0.3157, 0.8141], ["Ga", 0.0409, 0.3718, 0.7044], ["Ga", 0.7353, 0.795, 0.7423], ["Ga", 0.9825, 0.6116, 0.433], ["O", 0.5415, 0.3838, 0.7874], ["O", 0.6531, 0.9312, 0.6143], ["Al", 0.3081, 0.5491, 0.7696], ["Al", 0.754, 0.6561, 0.3724], ["O", 0.1415, 0.0279, 0.3803], ["Ga", 0.1047, 0.2219, 0.8164], ["Ga", 0.4502, 0.5984, 0.3837], ["Al", 0.9218, 0.8573, 0.2719], ["O", 0.33, 0.5798, 0.334], ["O", 0.1974, 0.7243, 0.5385], ["O", 0.4236, 0.8003, 0.4691], ["Al", 0.9536, 0.2096, 0.3757], ["O", 0.3672, 0.3989, 0.6544], ["O", 0.153, 0.797, 0.4295], ["O", 0.6218, 0.5364, 0.879], ["O", 0.4453, 0.5838, 0.814], ["Al", 0.1685, 0.1507, 0.3241], ["O", 0.5837, 0.8803, 0.8596], ["Ga", 0.4417, 0.4164, 0.8413], ["Al", 0.4308, 0.7245, 0.8479], ["O", 0.8851, 0.0273, 0.3827], ["O", 0.5384, 0.2162, 0.5134], ["Al", 0.822, 0.4046, 0.34], ["Al", 0.4954, 0.1685, 0.7021], ["O", 0.8178, 0.3719, 0.4665], ["Al", 0.2631, 0.6517, 0.6644], ["O", 0.6646, 0.5539, 0.495], ["Ga", 0.2479, 0.9322, 0.3773], ["O", 0.5975, 0.6643, 0.6126], ["O", 0.0203, 0.5112, 0.8177], ["O", 0.8413, 0.5543, 0.3812], ["O", 0.0275, 0.5155, 0.335], ["O", 0.6259, 0.2829, 0.3535], ["O", 0.058, 0.0255, 0.2796], ["Al", 0.02, 0.6624, 0.556], ["O", 0.4198, 0.159, 0.6379], ["Al", 0.3839, 0.1243, 0.4727], ["O", 0.6452, 0.3366, 0.7008], ["O", 0.3234, 0.4759, 0.4379], ["Ga", 0.1239, 0.672, 0.7717], ["O", 0.6086, 0.6207, 0.7153], ["O", 0.7151, 0.2193, 0.6163], ["O", 0.5731, 0.5269, 0.3655], ["Ga", 0.5735, 0.2488, 0.8206], ["Al", 0.5003, 0.3359, 0.3636], ["Al", 0.1515, 0.4275, 0.4629], ["O", 0.3697, 0.1117, 0.7509], ["O", 0.817, 0.727, 0.5725], ["O", 0.9116, 0.1742, 0.8302], ["O", 0.7991, 0.4518, 0.2744], ["Al", 0.1602, 0.4712, 0.3158], ["O", 0.2318, 0.8377, 0.318], ["O", 0.1489, 0.4174, 0.5325], ["Ga", 0.6202, 0.1132, 0.3784], ["O", 0.4702, 0.0047, 0.5771], ["O", 0.145, 0.0836, 0.6909], ["O", 0.0829, 0.3716, 0.6333], ["O", 0.9383, 0.711, 0.8737], ["Ga", 0.9694, 0.036, 0.6619], ["O", 0.6243, 0.9809, 0.3369], ["O", 0.0718, 0.8012, 0.6043], ["O", 0.9808, 0.9498, 0.4941], ["Al", 0.0026, 0.3789, 0.573], ["O", 0.636, 0.3937, 0.5891], ["O", 0.8084, 0.8478, 0.8116], ["H", 0.7289, 0.7573, 0.2133], ["H", 0.7119, 0.3908, 0.2566], ["H", 0.885, 0.6155, 0.265], ["H", 0.254, 0.629, 0.2365], ["H", 0.4633, 0.2188, 0.9072], ["H", 0.038, 0.548, 0.8537], ["H", 0.6287, 0.622, 0.8925], ["H", 0.2842, 0.5423, 0.9003]]}, "structure_after_r2scan": {"lattice_angstrom": [[10.97, 0.0, 0.0], [-5.485, 9.5, 0.0], [0.0, 0.0, 25.128]], "sites_fractional": [["W", 0.2646, 0.6666, 0.0587], ["S", 0.9317, 0.3331, 0.9962], ["S", 0.9295, 0.3332, 0.1213], ["W", 0.4311, 0.0005, 0.0587], ["S", 0.0987, 0.6655, 0.9954], ["S", 0.0973, 0.6675, 0.1205], ["W", 0.2637, 0.1664, 0.0585], ["S", 0.9309, 0.8339, 0.9952], ["S", 0.9337, 0.8333, 0.1199], ["W", 0.4305, 0.4994, 0.0588], ["S", 0.0971, 0.1669, 0.9962], ["S", 0.097, 0.1648, 0.1215], ["W", 0.5977, 0.8343, 0.0586], ["S", 0.262, 0.4968, 0.9978], ["S", 0.2644, 0.4999, 0.1218], ["W", 0.5979, 0.3337, 0.0583], ["S", 0.2655, 0.0012, 0.9955], ["S", 0.2629, 0.999, 0.1206], ["W", 0.7652, 0.6674, 0.0581], ["S", 0.4305, 0.3333, 0.9962], ["S", 0.4309, 0.3327, 0.121], ["W", 0.9309, 0.9995, 0.0585], ["S", 0.5968, 0.6671, 0.9963], ["S", 0.598, 0.6667, 0.1205], ["W", 0.7641, 0.1666, 0.0584], ["S", 0.4308, 0.8343, 0.9967], ["S", 0.431, 0.8338, 0.1214], ["W", 0.9311, 0.5, 0.0583], ["S", 0.5974, 0.1666, 0.9958], ["S", 0.598, 0.1673, 0.121], ["W", 0.0981, 0.8332, 0.0572], ["S", 0.7649, 0.5002, 0.9957], ["S", 0.7647, 0.5008, 0.1208], ["W", 0.0965, 0.3318, 0.0596], ["S", 0.7643, 1.0, 0.9958], ["S", 0.7647, 0.0006, 0.1209], ["Al", 0.0807, 0.6744, 0.2938], ["Ga", 0.7196, 0.1108, 0.7257], ["O", 0.6505, 0.1569, 0.7941], ["O", 0.0987, 0.5824, 0.7073], ["O", 0.1608, 0.1946, 0.5868], ["O", 0.876, 0.9895, 0.5944], ["Al", 0.7058, 0.8269, 0.5794], ["O", 0.3955, 0.0481, 0.4119], ["O", 0.4744, 0.3215, 0.4336], ["O", 0.427, 0.2282, 0.8673], ["Al", 0.8058, 0.742, 0.4955], ["O", 0.3651, 0.6408, 0.7079], ["O", 0.8661, 0.8475, 0.6911], ["O", 0.7636, 0.7881, 0.3225], ["Ga", 0.7521, 0.4035, 0.6362], ["O", 0.7377, 0.3938, 0.8426], ["Ga", 0.6436, 0.3828, 0.4775], ["Ga", 0.5873, 0.5322, 0.5654], ["Al", 0.7671, 0.57, 0.8445], ["O", 0.8114, 0.5693, 0.6725], ["O", 0.8594, 0.3091, 0.7354], ["Ga", 0.6519, 0.4958, 0.7298], ["Al", 0.8109, 0.2127, 0.476], ["Ga", 0.2524, 0.888, 0.5775], ["Ga", 0.2488, 0.4153, 0.5877], ["O", 0.3158, 0.5973, 0.613], ["O", 0.9211, 0.4918, 0.5848], ["Ga", 0.1161, 0.074, 0.5292], ["O", 0.1385, 0.5698, 0.2539], ["Al", 0.531, 0.1927, 0.5812], ["O", 0.3971, 0.4343, 0.5435], ["O", 0.9796, 0.265, 0.4418], ["O", 0.1018, 0.561, 0.4468], ["O", 0.7915, 0.8248, 0.2144], ["O", 0.5839, 0.7695, 0.4022], ["O", 0.1526, 0.3786, 0.7579], ["Al", 0.7833, 0.1033, 0.604], ["O", 0.9463, 0.7112, 0.2701], ["O", 0.2934, 0.8255, 0.6463], ["Al", 0.2303, 0.7368, 0.4693], ["O", 0.2411, 0.3402, 0.8579], ["O", 0.8566, 0.1301, 0.6714], ["O", 0.0805, 0.2829, 0.3313], ["Ga", 0.9733, 0.8546, 0.8243], ["Al", 0.581, 0.8635, 0.4629], ["Ga", 0.3695, 0.3779, 0.475], ["O", 0.9159, 0.6558, 0.4948], ["O", 0.7036, 0.9437, 0.7507], ["O", 0.2334, 0.1894, 0.4738], ["O", 0.5447, 0.0422, 0.6941], ["Ga", 0.7381, 0.9857, 0.8243], ["O", 0.8064, 0.249, 0.361], ["O", 0.6685, 0.055, 0.4497], ["O", 0.8257, 0.7651, 0.4234], ["Ga", 0.8853, 0.7371, 0.6396], ["Al", 0.6969, 0.8954, 0.353], ["O", 0.6779, 0.8171, 0.5085], ["O", 0.3346, 0.656, 0.9057], ["Al", 0.1797, 0.0246, 0.7521], ["O", 0.0889, 0.0577, 0.8037], ["Ga", 0.9646, 0.9532, 0.4194], ["O", 0.2819, 0.6988, 0.7987], ["O", 0.7746, 0.6303, 0.7779], ["O", 0.2401, 0.0025, 0.5247], ["O", 0.8597, 0.2089, 0.5443], ["Ga", 0.2704, 0.2097, 0.645], ["O", 0.0956, 0.8384, 0.7705], ["Ga", 0.4843, 0.9314, 0.6345], ["O", 0.326, 0.2513, 0.3263], ["Al", 0.4536, 0.5864, 0.6622], ["Ga", 0.8399, 0.3192, 0.8095], ["Ga", 0.0308, 0.3801, 0.7044], ["Ga", 0.7299, 0.7789, 0.7492], ["Ga", 0.9647, 0.6115, 0.4298], ["O", 0.5157, 0.3828, 0.7841], ["O", 0.6342, 0.9286, 0.6077], ["Al", 0.3003, 0.5574, 0.7692], ["Al", 0.7323, 0.6528, 0.3704], ["O", 0.1219, 0.0247, 0.3784], ["Ga", 0.0932, 0.2324, 0.8164], ["Ga", 0.4292, 0.5952, 0.382], ["Al", 0.8979, 0.8527, 0.269], ["O", 0.3088, 0.5767, 0.3325], ["O", 0.1772, 0.7223, 0.5366], ["O", 0.4034, 0.7932, 0.4675], ["Al", 0.9331, 0.2064, 0.3745], ["O", 0.3499, 0.3985, 0.6527], ["O", 0.1344, 0.795, 0.4277], ["O", 0.6065, 0.5348, 0.8794], ["O", 0.4373, 0.5916, 0.8134], ["Al", 0.1468, 0.1464, 0.322], ["O", 0.5753, 0.8908, 0.8586], ["Ga", 0.4283, 0.4209, 0.8411], ["Al", 0.4238, 0.7333, 0.8479], ["O", 0.8648, 0.0242, 0.3815], ["O", 0.5139, 0.215, 0.5121], ["Al", 0.8002, 0.4001, 0.3389], ["Al", 0.4799, 0.1593, 0.6998], ["O", 0.7933, 0.3623, 0.4654], ["Al", 0.2459, 0.6537, 0.663], ["O", 0.6448, 0.5493, 0.4929], ["Ga", 0.2286, 0.9295, 0.3752], ["O", 0.5764, 0.6618, 0.6095], ["O", 0.004, 0.5168, 0.8152], ["O", 0.8187, 0.5498, 0.3799], ["O", 0.007, 0.5136, 0.3349], ["O", 0.6045, 0.2789, 0.3525], ["O", 0.0339, 0.0209, 0.2781], ["Al", 0.9994, 0.6598, 0.5541], ["O", 0.4002, 0.154, 0.6371], ["Al", 0.3605, 0.1216, 0.4711], ["O", 0.6263, 0.3292, 0.7], ["O", 0.3023, 0.473, 0.4363], ["Ga", 0.1154, 0.6795, 0.7723], ["O", 0.5889, 0.6205, 0.7117], ["O", 0.6955, 0.215, 0.6135], ["O", 0.5516, 0.5231, 0.3633], ["Ga", 0.5528, 0.2477, 0.815], ["Al", 0.4786, 0.3321, 0.3615], ["Al", 0.131, 0.4243, 0.4616], ["O", 0.36, 0.1092, 0.7507], ["O", 0.7977, 0.7189, 0.571], ["O", 0.9009, 0.1821, 0.8282], ["O", 0.7792, 0.4481, 0.2734], ["Al", 0.1385, 0.4681, 0.3147], ["O", 0.2099, 0.8328, 0.3164], ["O", 0.1298, 0.4153, 0.5313], ["Ga", 0.5995, 0.1102, 0.3771], ["O", 0.4498, 0.0031, 0.5742], ["O", 0.1291, 0.0854, 0.6918], ["O", 0.0629, 0.3692, 0.633], ["O", 0.93, 0.7069, 0.8677], ["Ga", 0.9478, 0.0276, 0.6633], ["O", 0.6034, 0.9769, 0.336], ["O", 0.0523, 0.7982, 0.6028], ["O", 0.961, 0.9452, 0.4925], ["Al", 0.9846, 0.3763, 0.5724], ["O", 0.6147, 0.3896, 0.5891], ["O", 0.8094, 0.8604, 0.8183], ["H", 0.6922, 0.7715, 0.2205], ["H", 0.7004, 0.3848, 0.2519], ["H", 0.8644, 0.6142, 0.2622], ["H", 0.2179, 0.6115, 0.2302], ["H", 0.4502, 0.223, 0.9039], ["H", 0.0009, 0.5547, 0.8499], ["H", 0.6078, 0.6058, 0.9026], ["H", 0.2633, 0.5591, 0.9007]]}, "definitions": "The barrier for holes is the channel's valence edge less the insulator's, and that for electrons is the insulator's conduction edge less the channel's. By our own rule, the glass's valence edge passes over one filled level for every 20 anions, which in oxides usually puts it 0.2 to 0.7 eV under the highest, and with nitrogen can put it further. Its conduction edge passes over up to as many empty levels that are spread over fewer than ten atoms.", "run_times": ["r²SCAN and HSE06 on the channel in our DFT code, 2 runs (3 to 12 atoms): 22 to 28 s each on 16 vCPUs (AMD EPYC, Intel Xeon).", "melt, quench and vibrations of the glass with PET-MAD, 6 runs (125 atoms): 2,563 to 3,198 s each on 4 vCPUs (AMD EPYC).", "r²SCAN relaxation of the glass in our DFT code, 6 runs (125 atoms): 83 to 258 s each on 16 vCPUs (AMD EPYC).", "levels of the glass in our DFT code, once with HSE06 and twice with dielectric-dependent PBE0, 6 runs (125 atoms): 264 to 330 s each on 16 vCPUs (AMD EPYC).", "melt and quench of the film with PET-MAD, 16 runs (147 atoms): 2,239 to 4,071 s each on 4 vCPUs (AMD EPYC).", "relaxation of the sheet on the film with PET-MAD and D3, 16 runs (183 atoms): 421 to 1,337 s each on 4 vCPUs (AMD EPYC).", "r²SCAN+rVV10 relaxation of the stack in our DFT code, 16 runs (183 atoms): 69 to 133 s each on 16 vCPUs (AMD EPYC, Intel Xeon)."]}